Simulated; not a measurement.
{"formula": "BaBrCl", "space_group": "Pnma", "property": "Raman spectrum", "method": {"name": "harmonic modes at Γ, from force constants by displacements in r²SCAN+rVV10, and Born charges and Raman tensors by perturbation theory in r²SCAN, with Placzek's formula for a powder's areas at 532 nm and 300 K, off resonance", "program": "The DFT code, with our own scripts for the modes, their symmetries and their areas", "known_error": "In our tests on 40 insulators, half of 110 measured Raman lines were met within 1.4%, and nine in ten within 7%; the line of largest area was the one that is measured strongest in 8 of 10 crystals (whose spectra we took from memory), and no efficiency was set against a measured one."}, "notes": ["Strongest means of largest area. Widths aren't calculated, and a narrow line may stand taller.", "Only a few kinds of bond are examined in naming a mode's motion, so it may also stretch others.", "The remaining notes are on the crystal's structure and ground state.", "The gap of a halide in r²SCAN+rVV10 is typically 25 to 35% too narrow, by our tests."], "caution": "Some of these results are doubtful; see the notes after them.", "structure": {"cell": {"a": 7.928, "b": 4.918, "c": 9.944}, "sites": [["Ba", "4c", 0.23, 0.25, 0.1059], ["Br", "4c", 0.1432, 0.25, 0.4202], ["Cl", "4c", 0.5156, 0.25, 0.661]], "relaxed_in": "r²SCAN+rVV10", "starting_structure": "a calculated one from the Materials Project"}, "values": {"lines_allowed_by_symmetry": 18, "strongest_line_cm-1": 135, "strongest_line_percent_of_area": 22, "strongest_line_efficiency_1e-9_per_cm_per_sr": 41, "total_efficiency_1e-9_per_cm_per_sr": 180, "lines": [{"frequency_cm-1": 45, "symmetry": "Ag", "area_percent_of_strongest": null, "kinetic_energy_and_motion": "Ba 61%, Br 31%"}, {"frequency_cm-1": 49, "symmetry": "B3g", "area_percent_of_strongest": null, "kinetic_energy_and_motion": "Ba 77%, Br 15%"}, {"frequency_cm-1": 57, "symmetry": "B1g", "area_percent_of_strongest": 12, "kinetic_energy_and_motion": "Ba 81%, Br 18%"}, {"frequency_cm-1": 76, "symmetry": "Ag", "area_percent_of_strongest": 5, "kinetic_energy_and_motion": "Ba 86%"}, {"frequency_cm-1": 78, "symmetry": "B2g", "area_percent_of_strongest": "<1", "kinetic_energy_and_motion": "Ba 60%, Br 23%, Cl 18%"}, {"frequency_cm-1": 97, "symmetry": "Ag", "area_percent_of_strongest": 76, "kinetic_energy_and_motion": "Br 61%, Cl 31%; stretches Ba–Br"}, {"frequency_cm-1": 102, "symmetry": "B2g", "area_percent_of_strongest": 22, "kinetic_energy_and_motion": "Ba 46%, Br 40%; stretches Ba–Br"}, {"frequency_cm-1": 107, "symmetry": "B1g", "area_percent_of_strongest": 36, "kinetic_energy_and_motion": "Br 55%, Cl 38%; stretches Ba–Br"}, {"frequency_cm-1": 109, "symmetry": "B2g", "area_percent_of_strongest": 1, "kinetic_energy_and_motion": "Br 67%, Ba 30%; stretches Ba–Br"}, {"frequency_cm-1": 118, "symmetry": "Ag", "area_percent_of_strongest": 41, "kinetic_energy_and_motion": "Cl 66%, Br 18%, Ba 16%; stretches Ba–Cl"}, {"frequency_cm-1": 120, "symmetry": "B3g", "area_percent_of_strongest": 36, "kinetic_energy_and_motion": "Br 79%; stretches Ba–Br"}, {"frequency_cm-1": 121, "symmetry": "B2g", "area_percent_of_strongest": 8, "kinetic_energy_and_motion": "Ba 37%, Br 32%, Cl 31%; stretches Ba–Br"}, {"frequency_cm-1": 135, "symmetry": "Ag", "area_percent_of_strongest": 100, "kinetic_energy_and_motion": "Br 66%, Ba 20%; stretches Ba–Br"}, {"frequency_cm-1": 137, "symmetry": "B3g", "area_percent_of_strongest": 39, "kinetic_energy_and_motion": "Cl 79%; stretches Ba–Cl"}, {"frequency_cm-1": 143, "symmetry": "B1g", "area_percent_of_strongest": 15, "kinetic_energy_and_motion": "Cl 61%, Br 28%; stretches Ba–Cl"}, {"frequency_cm-1": 147, "symmetry": "B2g", "area_percent_of_strongest": "<1", "kinetic_energy_and_motion": "Cl 45%, Br 31%, Ba 23%"}, {"frequency_cm-1": 149, "symmetry": "Ag", "area_percent_of_strongest": 20, "kinetic_energy_and_motion": "Cl 76%; stretches Ba–Cl"}, {"frequency_cm-1": 151, "symmetry": "B2g", "area_percent_of_strongest": 37, "kinetic_energy_and_motion": "Cl 88%; stretches Ba–Cl"}], "optical_modes_by_where_symmetry_allows_them": {"Raman": "6Ag + 3B1g + 6B2g + 3B3g", "infrared": "5B1u + 2B2u + 5B3u", "neither Raman nor infrared": "3Au"}, "mean_electronic_permittivity": 3.19}, "ground_state": {"method": "r²SCAN+rVV10", "program": "dft", "energy_above_hull_meV_per_atom": 82, "magnetic_order": "none"}, "notes_on_the_results": {"notes": ["Its lines under 50 cm⁻¹ aren't counted among the strongest, in the shares or in the efficiencies. They lie close to the laser's own line, and their areas go nearly as the inverse square of an unsure frequency. As calculated, and in percent of the strongest line above 50 cm⁻¹, those areas are 76 at 45 and 5 at 49 cm⁻¹.", "The line at 97 cm⁻¹ is 76% as strong as the strongest, so the calculation's error could make them change places.", "In the vibration at 135 cm⁻¹, with the largest move of an atom taken as 0.1 Å, the first-order changes of length include −0.02 to +0.03 Å for Ba–Cl (3.15 to 3.18 Å long) and −0.07 to +0.14 Å for Ba–Br (3.20 to 3.29 Å long, and changing most at 3.20).", "A separate calculation of its harmonic spectrum, by frozen waves, found no imaginary mode at its own wavevectors.", "The remaining notes are on the crystal's structure and ground state.", "The crystal lies 82 meV per atom above another structure of this formula, one from the Materials Project in space group Pnma too but with its atoms arranged differently."]}, "run_times": {"this_property": ["r²SCAN+rVV10 finite-difference Γ-point phonons with their ground state (12 atoms, 45 k-points): 64 s on 16 vCPUs (Intel Xeon).", "r²SCAN DFPT permittivity and Born charges with their ground state (12 atoms, 45 k-points, further k-points of its own for the field's response): 19 s on 16 vCPUs (AMD EPYC).", "r²SCAN DFPT Raman tensors and χ⁽²⁾ with their ground state (12 atoms, 16 k-points, 24-point k-mesh for the density and further k-points of its own for the field's response): 47 s on 16 vCPUs (Intel Xeon).", "Together these used 35 vCPU-minutes."]}}